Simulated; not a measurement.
{"formula": "Sc3Au2Zn7", "space_group": "R-3m", "property": "relaxed structure and formation energy", "method": {"name": "r²SCAN", "program": "dft", "known_error": "On alloys and other crystals with few anions or none in our tests, it missed measured formation enthalpies by 0.05 eV per atom and volumes by 1.5% on average. Its competing phases and elements may have used any of our builds. Put on one zero, their energies agreed within 0.13 meV per atom in nine of ten, but about one magnetic run in fifty ended in another state."}, "notes": ["A learned potential took the relaxation's first steps, and DFT finished it. No distortion of lower symmetry was looked for, except any that an order of spins or orbitals brings, so the crystal may be unstable against one.", "The values with spin–orbit coupling rest on a further run, with no atom moved. All the others leave it out.", "The hull is built from a list of measured and predicted phases of these elements, in the same method. Most of those were relaxed by a learned potential and then loosely by DFT, which in a few left the potential's cell as it was.", "In our tests the cohesive energies of 22 transition metals missed by 0.4 eV per atom on average, and a compound carries its elements' errors in proportion.", "The states at the Fermi level are averaged over about 0.1 eV.", "A label such as Sc1 counts that element's sites, in the structure's order.", "The formation energy is relative to hcp Sc (ferromagnetic in r²SCAN, unlike the real metal; the moments lower that metal by about 40 meV per Sc atom), fcc Au and hcp Zn.", "Our list of phases has no other structure of this formula, so none was compared."], "values": {"formation_energy_eV_per_atom": -0.41, "energy_above_hull_meV_per_atom": 64, "cohesive_energy_eV_per_atom": 2.85, "band_gap_eV": 0.0, "states_at_fermi_level_per_eV_per_atom": 0.66, "unenhanced_sommerfeld_coefficient_mJ_per_K2_per_mol_of_atoms": 1.56, "density_g_per_cm3": 8.16, "volume_Å3_per_atom": 16.74, "magnetic_order": "none", "formation_energy_with_spin_orbit_eV_per_atom": -0.418, "band_gap_with_spin_orbit_eV": 0.0, "states_at_fermi_level_with_spin_orbit_per_eV_per_atom": 0.65, "dimensions_of_bonding": 3, "is_polar": false, "nearest_neighbours_Å": {"Zn–Zn": 2.55, "Au–Zn": 2.66, "Sc–Zn": 2.98, "Sc–Au": 3.01}, "neighbours": {"Sc1": "6 Au at 3.01 Å, 12 Zn at 3.42 Å and 2 Sc at 3.71 Å", "Sc2": "12 Zn (3 at 2.98, 6 at 3.01 and 3 at 3.06 Å) and 4 Sc (3 at 3.20 and 1 at 3.71 Å)", "Au": "6 Zn (3 at 2.66 and 3 at 2.70 Å), 3 Sc at 3.01 Å and 3 Au at 3.01 Å", "Zn1": "6 Zn at 2.56 Å and 6 Sc at 3.06 Å [icosahedron]", "Zn2": "5 Zn (2 at 2.55, 1 at 2.56 and 2 at 2.67 Å), 2 Au at 2.66 and 2.70 Å and 5 Sc (1 at 2.98, 2 at 3.01 and 2 at 3.42 Å) [icosahedron]"}, "lowest_mixture_of_other_formulas": [{"formula": "ScAuZn", "space_group": "P-62m", "share_of_atoms": 0.5, "formation_energy_eV_per_atom": -0.669, "structure_is_from": "OQMD"}, {"formula": "Sc3Zn17", "space_group": "Im-3", "share_of_atoms": 0.417, "formation_energy_eV_per_atom": -0.263, "structure_is_from": "the Materials Project"}, {"formula": "ScZn3", "space_group": "Pnma", "share_of_atoms": 0.083, "formation_energy_eV_per_atom": -0.359, "structure_is_by_analogy": true}], "energy_above_that_mixture_meV_per_atom": 64}, "structure": {"cell": {"a": 5.217, "c": 25.565}, "sites": [["Sc", "3a", 0, 0, 0], ["Sc", "6c", 0, 0, 0.1453], ["Au", "6c", 0, 0, 0.3354], ["Zn", "3b", 0, 0, 0.5], ["Zn", "18h", 0.1629, 0.8371, 0.2467]], "relaxed_in": "r²SCAN", "before_relaxation": {"source": "a calculated one from the Alexandria database", "space_group": "R-3m", "cell": {"a": 5.272, "c": 25.841}, "sites": [["Sc", "3a", 0, 0, 0], ["Sc", "6c", 0, 0, 0.1455], ["Au", "6c", 0, 0, 0.3354], ["Zn", "3b", 0, 0, 0.5], ["Zn", "18h", 0.1626, 0.8374, 0.2463]]}}, "notes_on_the_results": {"notes": ["No lower state came from starting with parallel or opposed spins."]}, "run_times": {"relaxation_and_ground_state": ["The learned potential PET-MAD, first guess at the structure, which DFT may not use (12 atoms): 14 s on 4 vCPUs (AMD EPYC).", "r²SCAN single point, 8 runs (12 atoms): from 7 s (196 k-points, light settings) to 21 s (196 k-points, spin-polarised, light settings) on 4 vCPUs (AMD EPYC), summing to 1.9 min.", "r²SCAN single point, 4 runs (24 atoms, spin-polarised, light settings): from 20 s (98 k-points) to 56 s (100 k-points) on 16 vCPUs (Intel Xeon), summing to 2.4 min.", "r²SCAN relaxation, 2 runs (12 atoms, 4 steps): 11 s (500 k-points) and 13 s (196 k-points) on 16 vCPUs (Intel Xeon).", "r²SCAN single point with band energies (12 atoms, 256 k-points, bands at 150 k-points): 40 s on 16 vCPUs (Intel Xeon).", "r²SCAN single point with density of states (12 atoms, 108 k-points, 864-point k-mesh for the density of states): 16 s on 16 vCPUs (Intel Xeon).", "r²SCAN+SOC single point with density of states (12 atoms, 108 k-points, 864-point k-mesh for the density of states): 26 s on 16 vCPUs (Intel Xeon).", "Together these used 75 vCPU-minutes."]}}